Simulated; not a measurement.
{"formula": "CuZn2In", "space_group": "P2_1/m", "property": "plasma frequency and Fermi velocity", "method": {"name": "r²SCAN", "program": "The DFT code and BoltzTraP2 26.3.1", "known_error": "In our tests on 28 metals, its plasma frequencies missed the measured ones by 13% in the median and were mostly too high, most of all in the magnets Fe and FeSn, at 1.7 and 2.6 times the measured."}, "notes": ["BoltzTraP2 interpolated the bands from 3310 irreducible k-points. The sums over the Fermi surface are at 300 K, without spin–orbit coupling. The plasma frequency is Drude's, unscreened. All electrons are taken to have one mean free path λ, which isn't calculated. Correlations that make electrons heavier are left out."], "structure": {"cell": {"a": 4.019, "b": 7.46, "c": 4.766, "beta": 113.86}, "sites": [["Cu", "2e", 0.235, 0.25, 0.4736], ["Zn", "4f", 0.3517, 0.5587, 0.7046], ["In", "2e", 0.9364, 0.25, 0.8827]], "relaxed_in": "r²SCAN", "starting_structure": "a calculated one from the Alexandria database"}, "values": {"plasma_frequency_eV": 7.61, "rms_fermi_velocity_1e5_m_per_s": 11.3, "resistivity_times_mean_free_path_1e-16_ohm_m2": 10.1, "lowest_plasma_frequency_eV": 6.74, "highest_plasma_frequency_eV": 8.71, "resistivity_times_mean_free_path_along_best_axis_1e-16_ohm_m2": 8.34, "resistivity_times_mean_free_path_along_worst_axis_1e-16_ohm_m2": 12.1}, "ground_state": {"method": "r²SCAN", "program": "dft", "energy_above_hull_meV_per_atom": 111, "magnetic_order": "none"}, "notes_on_the_results": {"notes": ["The plasma frequency is 8.71 eV at 9° from a, 7.23 at 9° from the normal to the ab plane and 6.74 along b, with a root mean square of 7.61. On their own k-mesh, these sums have 0.28 states per eV and atom at the Fermi level.", "The resistivity times λ is 8.34 × 10⁻¹⁶ Ω m² at 7° from a, 10.7 at 7° from the normal to the ab plane and 12.1 along b, with a harmonic mean of 10.1."]}, "run_times": {"this_property": ["r²SCAN single point with band energies, 8 runs (8 atoms, 360 k-points): from 9 s (bands at 320 k-points) to 24 s (bands at 1,655 k-points) on 16 vCPUs, summing to 2.4 min.", "BoltzTraP2, band interpolation and Boltzmann transport, 3 runs (8 atoms, 5 bands): from 11 s (180 irreducible k-points) to 13 s (1,202 irreducible k-points) on 4 vCPUs (AMD EPYC), summing to 35 s.", "BoltzTraP2, band interpolation and Boltzmann transport (8 atoms, 5 bands, 3,310 irreducible k-points): 28 s on 32 vCPUs (AMD EPYC).", "Together these used 55 vCPU-minutes."]}}